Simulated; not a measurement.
{"material": "amorphous Sn₄₅Zn₂₈Ga₁₉In₈ oxide", "nominal_atomic_percent": {"Ga": 7.35, "In": 3.09, "O": 61.32, "Sn": 17.41, "Zn": 10.83}, "how_its_cells_were_made": "The learned potential PET-MAD-S 1.6 cooled 6 melts of about 97 atoms (starting temperature 3200 to 3800 K) at 71 to 83 K/ps, with its pressure corrected to DFT's, to 45% of their starting temperature, and then to 300 K in a few ps. VASP, in r²SCAN+rVV10 without spin, then relaxed each glass's atoms and volume at 0 K. Springs kept the hot anions from pairing. So fast a quench leaves more disorder than a real glass has, and the composition may really crystallise or unmix.", "cells": 6, "density": {"method": "The volume that VASP's r²SCAN+rVV10 gave after the learned potential's quench.", "known_error": "It was 4% from the measured density (root mean square) in 45 oxide glasses and dense films.", "g_per_cm3": 6.18}, "thermal_conductivity": {"method": "Calculated by the harmonic theory of Allen and Feldman, in r²SCAN+rVV10 without spin, by our plane-wave PAW DFT code. That relaxed each cell's atoms again at its volume, to 0.003 eV/Å, and found its force constants by perturbation theory, at 500 eV and Γ. They were interpolated to 4×4×4 wavevectors, with the long-ranged forces of the Born charges. A mode's diffusivity sums its couplings to the others by the heat flux, and we gave that sum's delta function a Gaussian's standard deviation of 1 to 1.1 meV, which is four spacings of the lower half of the modes. The modes have Bose–Einstein statistics, and the structure is frozen at every temperature. Anharmonicity, the long free paths of sound waves, any electrons' heat and a film's interfaces are left out.", "known_error": "It usually reads low, and it failed its check on films. For about 55 bulk oxide glasses at room temperature, it gave a median 0.8 of the measured value, and 0.65 to 1.1 for eight in ten. About a quarter of those were measured as diffusivities, which we multiplied by our own heat capacities. For 19 oxide and nitride films the median was 0.8 too, but that range was 0.5 to 1.6, and it predicted the changes between one laboratory's films no better than assuming none. In–Zn and In–Ga–Zn oxides read 0.45 to 0.75, and no oxide of Hf or Zr could be checked. Other temperatures are nearly unchecked, and the cold values can be much lower still, as Si₃N₄'s was at 100 K.", "numerical_tests": "In tests on three to fourteen oxide cells each, other k-points, a higher cutoff or HSE06 moved the value at 300 K by under 2%. Twice the atoms moved Al₂O₃'s by 2%, and SiO₂'s by −1 ± 8%. VASP's force constants, with our own sum, agreed within 3% in two cells.", "at_300_k_w_per_m_k": 0.802, "its_standard_error_over_the_cells": 0.01, "by_cell_at_300_k_w_per_m_k": {"1": 0.806, "2": 0.803, "3": 0.78, "4": 0.798, "5": 0.845, "6": 0.78}, "thermal_diffusivity_at_300_k_mm2_per_s": 0.314, "by_temperature_w_per_m_k": {"100 K": 0.443, "150 K": 0.587, "200 K": 0.686, "250 K": 0.754, "300 K": 0.802, "400 K": 0.861, "500 K": 0.893, "600 K": 0.912}}, "minimum_thermal_conductivity": {"method": "Cahill and Pohl's formula, for comparison, with the speeds of sound from Voigt's averages of VASP's r²SCAN+rVV10 elastic constants. For those a learned potential proposed how the ions follow a strain.", "known_error": "For about 75 oxides and nitrides, the value at 300 K was a median 1.0 times the measured one, and 0.7 to 1.6 for eight in ten. Such cells' Young's moduli average about a fifth under the measured ones, so the speeds are probably a tenth low.", "longitudinal_and_transverse_speeds_km_per_s": [5.12, 2.64], "at_300_k_w_per_m_k": 0.96, "at_high_temperature_w_per_m_k": 1.1}, "thermodynamics": {"method": "Our harmonic sums over the same r²SCAN+rVV10 modes of our DFT code, at constant volume.", "known_error": "They weren't checked against measurements. They leave out anharmonicity, expansion, the glass transition and the configurational entropy.", "heat_capacity_j_per_g_k": {"100 K": 0.18, "150 K": 0.264, "200 K": 0.329, "250 K": 0.378, "300 K": 0.413, "400 K": 0.458, "500 K": 0.484, "600 K": 0.499}, "vibrational_entropy_at_300_k_j_per_k_and_mole_of_atoms": 20.7, "zero_point_energy_mev_per_atom": 65.9}, "vibrations": {"method": "Our sums over the same harmonic r²SCAN+rVV10 modes and Allen–Feldman diffusivities of our DFT code, with the cells pooled. A participation ratio is 1 where all atoms share a mode's energy equally.", "known_error": "They weren't checked against measurements. In four cells of various glasses, VASP's wavenumbers agreed within about 5 cm⁻¹ (root mean square). So small a cell describes the lowest band poorly, and overstates a localised mode's participation ratio.", "columns": ["per cent of the modes", "their mean diffusivity in mm²/s", "per cent of the conductivity at 300 K", "their mean participation ratio at Γ", "per cent of the infrared intensity at Γ, by the Born charges of every cell"], "by_wavenumber_per_cm": {"0 to 50": [1.6, 0.883, 5.7, 0.18, 0.2], "50 to 100": [8.1, 0.473, 15.7, 0.27, 1.0], "100 to 150": [11.2, 0.412, 18.6, 0.33, 1.9], "150 to 200": [9.9, 0.384, 14.9, 0.39, 4.5], "200 to 250": [9.2, 0.318, 11.0, 0.4, 6.0], "250 to 300": [8.1, 0.248, 7.2, 0.39, 7.8], "300 to 350": [6.6, 0.207, 4.7, 0.35, 9.0], "350 to 400": [5.3, 0.187, 3.2, 0.25, 8.8], "400 to 450": [5.5, 0.218, 3.6, 0.24, 11.6], "450 to 500": [6.0, 0.237, 3.9, 0.24, 12.3], "500 to 550": [6.1, 0.246, 3.8, 0.26, 11.1], "550 to 600": [5.7, 0.22, 2.9, 0.24, 9.1], "600 to 650": [4.9, 0.206, 2.1, 0.2, 6.5], "650 to 700": [4.9, 0.183, 1.7, 0.18, 5.2], "700 to 750": [4.1, 0.117, 0.8, 0.11, 3.1], "750 to 800": [2.4, 0.061, 0.2, 0.06, 1.6], "800 to 850": [0.4, 0.015, 0.0, 0.02, 0.3]}}, "dielectric_response": {"method": "Perturbation theory in r²SCAN+rVV10 by our DFT code, on a shifted 2×2×2 mesh, with the ions' part from the harmonic modes at Γ. One soft mode can dominate that part in a cell, so these are medians over every cell.", "known_error": "These weren't themselves checked against measurements. In 356 oxide cells both constants were a median 2% above those of a method in VASP, whose static constant erred by about 25% against measured oxides. That one was 1.6 to 1.8 times too high for five of nine films with much La or Zr, and only 0.4 to 0.6 of the four highest measured constants, those of Nb₂O₅, SrTa₂O₆, LaLuO₃ and a bismuth borate.", "electronic_dielectric_constant": 4.17, "static_dielectric_constant": 14.7, "mean_born_charges_e": {"Ga": 3.02, "In": 3.32, "O": -2.06, "Sn": 4.01, "Zn": 2.2}}, "run_times": ["r²SCAN+rVV10 relaxation, perturbation theory with a field and Allen–Feldman sums in our DFT code, 6 runs (96 to 98 atoms): 604 to 707 s each on 16 vCPUs (AMD EPYC)."]}